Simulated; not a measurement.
{"formula": "AgBSe2", "space_group": "C2/m", "property": "electric field gradients and quadrupole couplings", "method": {"name": "r²SCAN+rVV10", "program": "dft", "known_error": "In our tests on 74 crystals, 83 quadrupole couplings of various elements lay typically 10% from the measured ones, and within 25% four times in five, though small ones can be far off."}, "notes": ["The gradients are for atoms at rest. Vzz is the tensor's principal value of largest size. A coupling is the size of eQVzz/h, for the isotope's tabulated quadrupole moment Q (Stone, IAEA, INDC(NDS)-0833, 2021). A site's number counts its element's sites in the structure's order.", "The remaining notes are on the crystal's structure and ground state.", "r²SCAN+rVV10 puts Cu's and Ag's filled d levels too high, so such a compound's gap is typically 0.6 to 1.1 eV too narrow, and can close."], "caution": "The crystal's structure or ground state is in some doubt; see the notes after the results.", "values": {"sites": {"Ag": {"Vzz_1e21_V_per_m2": -16.0, "asymmetry": 0.32}, "B": {"Vzz_1e21_V_per_m2": 2.46, "asymmetry": 0.12, "Vzz_axis": "at 87° to its shortest bond (to Se)", "isotope": "11B", "quadrupole_coupling_size_MHz": 2.42, "highest_NQR_line_MHz": 1.21}, "Se1": {"Vzz_1e21_V_per_m2": 18.4, "asymmetry": 0.76}, "Se2": {"Vzz_1e21_V_per_m2": 13.0, "asymmetry": 0.44}}}, "structure": {"cell": {"a": 11.867, "b": 8.044, "c": 4.133, "beta": 102.74}, "sites": [["Ag", "4e", 0.25, 0.25, 0], ["B", "4i", 0.0965, 0, 0.4394], ["Se", "4h", 0, 0.1937, 0.5], ["Se", "4i", 0.2532, 0, 0.3834]], "relaxed_in": "r²SCAN+rVV10", "starting_structure": "a calculated one from the Alexandria database"}, "ground_state": {"method": "r²SCAN+rVV10", "program": "dft", "energy_above_hull_meV_per_atom": 124, "magnetic_order": "none"}, "notes_on_the_results": {"notes": ["By Löwdin's projections, B's p orbital along the axis of Vzz holds 0.60 electrons, and the two across it 0.82 each on average. These counts move charge from anions to cations, so they compare only between sites with like neighbours, and to about 0.03 electron. In our tests such counts followed large changes of a gradient, but not always those of about 10%.", "The remaining notes are on the crystal's structure and ground state.", "The crystal's relaxation began in space group P1 with 8 atoms in the primitive cell, and ended within 0.03 Å of the higher symmetry of space group C2/m.", "Another structure of this formula, one built by analogy with a form of CuBSe₂, in space group I-42d, lies 78 meV per atom below the crystal."]}, "run_times": {"this_property": ["r²SCAN+rVV10 single point with electric field gradients (8 atoms, 225 k-points): 14 s on 16 vCPUs (AMD EPYC).", "r²SCAN+rVV10 single point (8 atoms, 225 k-points): 20 s on 16 vCPUs (AMD EPYC).", "Together these used 9.1 vCPU-minutes."]}}